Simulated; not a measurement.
{"formula": "Ca3Co2Cu2P4", "space_group": "P-3m1", "property": "altermagnetism and spin splitting", "method": {"name": "r²SCAN", "program": "dft", "known_error": "Its classing of a given order agreed with a second analysis for all 137 antiferromagnets in our tests, so it is as sure as the calculated order and structure."}, "notes": ["The remaining notes are on the crystal's structure and ground state.", "r²SCAN puts the magnetic metals Cr, Fe and Co too low in energy beside many of their compounds, so one that has been made can seem unstable, most of all where that element is among its competing phases.", "r²SCAN can give a metal moments that are too large, or that the real one lacks, and can choose the wrong order."], "caution": "The crystal's structure or ground state is in some doubt; see the notes after the results.", "structure": {"cell": {"a": 3.876, "c": 14.634}, "sites": [["Ca", "1a", 0, 0, 0], ["Ca", "2c", 0, 0, 0.2815], ["Co", "2d", "1/3", "2/3", 0.4436], ["Cu", "2d", "1/3", "2/3", 0.8586], ["P", "2d", "1/3", "2/3", 0.1384], ["P", "2d", "1/3", "2/3", 0.5915]], "relaxed_in": "r²SCAN", "starting_structure": "a calculated one from the Open Quantum Materials Database"}, "values": {"is_altermagnet": false, "largest_spin_moment_within_a_sphere_μB": 0.98}, "ground_state": {"method": "r²SCAN", "program": "dft", "energy_above_hull_meV_per_atom": 78, "magnetic_order": "antiferromagnetic"}, "notes_on_the_results": {"notes": ["In the calculated order, spins are opposed in 1/3 of the Co–Co pairs at 2.78 Å and in 2/3 at 3.88 Å. The real crystal's pattern can be another.", "It isn't an altermagnet, since a translation takes one spin's atoms to the other's, which makes the two spins' bands the same at every k-point. None of the orders that were searched is one.", "The remaining notes are on the crystal's structure and ground state.", "In its magnetic order, a distortion strains the crystal by up to 0.2% and shifts atoms by up to 0.04 Å, which is averaged out in the structure that is given."]}}